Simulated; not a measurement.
{"formula": "Ba2TiSnO6", "space_group": "Fm-3m", "property": "point defect", "of": {"defect": "N on O's site"}, "method": {"name": "r²SCAN supercell at one k-point, searched from several starting structures in PBEsol, corrected for its size, and set against HSE06's band edges", "program": "VASP 6.6.1, with our DFT code for the band edges and the permittivity, and pydefect 0.10.1 for the correction", "known_error": "Twenty-four acceptors' levels were 0.26 eV from measured ones on average, and mostly too deep; formation energies were 0.5 eV off for Schottky and Frenkel pairs, nearly all in halides, and a like calculation of neutral oxygen vacancies was 0.8 eV off."}, "notes": ["Charges from +1 to −1 were calculated, in a supercell of 60 atoms whose images lie 9.9 Å apart. There, at one mean-value k-point, away from Γ, VASP relaxed ten defect structures with PBEsol, and then, with r²SCAN, the best at each charge that the defect held. A relaxation stops, often at its first step in the second functional, once it is predicted to gain under 4 meV more in the first or 8 meV in the second, and that gain is counted. One that runs out of steps may have up to 50 meV left. The size correction (after Kumagai and Oba) uses a static permittivity of 30.", "N₂ and O₂ are taken as no richer than at 1000 K and 1 bar, and all else is at 0 K.", "Each charge's spin was chosen at a k-point that splits degenerate levels, and in PBEsol unless another came close there, so a higher one may be the true one. Only the nearest neighbours are listed, so longer bonds may be left out. In such a compound of Ti, HSE06's gap may be too wide as well as too narrow, and the levels' depths err with it. The edges' error also passes into the formation energies of charged states, and of those with a shallow or localised carrier.", "The remaining notes are on the crystal's structure and ground state.", "In a wide-gap oxide of Ti, V, Nb, Ta, Mo or W, the gap in r²SCAN is typically 0 to 15% below the measured edge of absorption, by our tests."], "caution": "Some of these results are doubtful; see the notes after them.", "structure": {"cell": {"a": 8.124}, "sites": [["Ba", "8c", 0.25, 0.25, 0.25], ["Ti", "4a", 0, 0, 0], ["Sn", "4b", 0.5, 0.5, 0.5], ["O", "24e", 0.2441, 0, 0]], "relaxed_in": "r²SCAN", "starting_structure": "a calculated one from the Alexandria database"}, "values": {"host_band_gap_eV": 4.48, "stable_charges": [1, 0, -1], "transition_levels": [{"charges": "+1/0", "above_valence_band_eV": 1.37, "below_conduction_band_eV": 3.12}, {"charges": "0/-1", "above_valence_band_eV": 1.81, "below_conduction_band_eV": 2.68}], "formation_energy_with_fermi_level_at_valence_band_top_eV": {"+1": 1.58, "0": 2.95, "-1": 4.76}, "formation_energy_with_fermi_level_in_mid_gap_eV": 2.52, "growth_for_these_energies": {"favours_the_defect": "most", "chemical_potentials_from_elements_at_0_K_eV": {"N": -1.03, "O": -3.19}, "in_equilibrium_with": ["N₂ gas at 1000 K and 1 bar", "elemental Sn", "solid Ba₂TiO₄ from the Materials Project"]}, "unpaired_electrons": {"+1": 2, "0": 1, "-1": 0}, "capture_of_a_carrier": {"charge_before": 0, "captures": "electron", "zero_phonon_line_eV": 2.68, "relaxation_energy_eV": 1.04, "mean_phonon_energy_meV": 55, "huang_rhys_factor": 18.8, "classical_barrier_to_nonradiative_capture_eV": 0.64, "emission_peak_if_radiative_eV": 1.63, "emission_width_at_300_K_eV": 0.64}}, "ground_state": {"method": "r²SCAN", "program": "our DFT code", "energy_above_hull_meV_per_atom": 0, "magnetic_order": "none"}, "notes_on_the_results": {"notes": ["Aligned by the mean electrostatic potential, HSE06's valence-band top lies 0.78 eV below r²SCAN's, and its conduction-band bottom 0.34 eV above r²SCAN's, whose gap is 3.37 eV with the supercell's settings. These values leave out spin–orbit coupling, which hardly changes the ground state's gap. Unless it is said below, a deep level stays put while those edges move, so its depth changes by that edge's shift.", "At a charge of −1, it has 1 Ti at 1.83 Å, 1 Sn at 2.07 Å and 4 Ba at 2.88 Å, where O had 1 Ti at 1.98 Å, 1 Sn at 2.08 Å and 4 Ba at 2.87 Å. At a charge of 0, with one unpaired electron and 68% of the atoms' spin on one N, it has 1 Ti at 2.02 Å, 1 Sn at 2.11 Å and 4 Ba at 2.89 Å, where O had 1 Ti at 1.98 Å, 1 Sn at 2.08 Å and 4 Ba at 2.87 Å. At a charge of +1, with two unpaired electrons and 67% of the atoms' spin on one N, it has 1 Ti at 2.13 Å, 1 Sn at 2.17 Å and 4 Ba at 2.93 Å, where O had 1 Ti at 1.98 Å, 1 Sn at 2.08 Å and 4 Ba at 2.87 Å.", "At a charge of 0 the defect can capture an electron from the conduction-band bottom, which frees 2.68 eV. The atoms then move, by 2.0 amu^½ Å in mass-weighted distance, and give 1.04 eV to phonons, so the emission peaks at 1.63 eV. Of that relaxation, 0.34 eV is the correction for the cell's size, mostly for the ions' polarisation beyond it. The motion and its forces are only those within the cell. By the forces that set off that motion, the phonons' mean energy is 55 meV, and so the Huang–Rhys factor is 19. That makes the band 0.57 eV wide at half its height in the cold, and 0.64 eV at 300 K. The two states' parabolas cross 0.64 eV up, which is the classical barrier to capture without light. Any error in HSE06's gap passes into these energies. Stiff modes rule the phonons' mean energy, so the Huang–Rhys factor is a lower bound. The electron is taken from its band's edge, though by this method it first traps itself in this crystal, by 0.59 eV, which would lower the zero-phonon line by as much. In our tests in GaN, this method's emission peaks were 0.15 to 0.9 eV too low."]}, "run_times": {"this_property": ["Our DFT code, HSE06 single point (10 atoms, 4×4×4 k-mesh): 8 s on 16 vCPUs (AMD EPYC).", "Our DFT code, r²SCAN single point with band energies (10 atoms, 5×5×5 k-mesh, bands at 4 k-points): 8 s on 4 vCPUs (Intel Xeon).", "Our DFT code, r²SCAN DFPT Γ-point phonons, permittivity and Born charges with their ground state (10 atoms, 4×4×4 k-mesh, further k-points of its own for the field's response): 24 s on 4 vCPUs (AMD EPYC).", "pydefect, finite-size charge corrections, 11 runs: 1 to 3 s each on 4 vCPUs (AMD EPYC), summing to 14 s.", "Its runs, timed or not, include those on the perfect crystal, and any on an element, but not those behind its hull of competing phases."]}}